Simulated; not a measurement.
{"formula": "Ti2TaZn2", "space_group": "I4/mmm", "property": "a calculation that gave no result", "of": {"calculation": "magnetocrystalline anisotropy", "settings": {"functional": "r2SCAN", "self-consistent": false}}, "method": {"name": "magnetocrystalline anisotropy, for the crystal as relaxed in r²SCAN", "program": "dft"}, "notes": ["The remaining notes are on the crystal's structure and ground state.", "r²SCAN can give a metal moments that are too large, or that the real one lacks, and can choose the wrong order."], "caution": "The crystal's structure or ground state is in some doubt; see the notes after the results.", "structure": {"cell": {"a": 2.813, "c": 20.311}, "sites": [["Ti", "4e", 0, 0, 0.3886], ["Ta", "2a", 0, 0, 0], ["Zn", "4e", 0, 0, 0.2079]], "relaxed_in": "r²SCAN", "starting_structure": "a calculated one from the Alexandria database"}, "ground_state": {"method": "r²SCAN", "program": "dft", "energy_above_hull_meV_per_atom": 108, "magnetic_order": "antiferromagnetic", "kind_of_order_is_decided_in_this_method": false}, "notes_on_the_results": {"notes": ["The anisotropy is not settled, since the spins' response to spin–orbit coupling could not be solved.", "The remaining notes are on the crystal's structure and ground state.", "The crystal's relaxation began in space group C2/c with 10 atoms in the primitive cell, and ended within 0.03 Å of the higher symmetry of space group I4/mmm.", "The magnetic order is undecided, since the lowest states are too close to rank with confidence."]}, "run_times": {"this_calculation": ["r²SCAN single point with force-theorem magnetic anisotropy, stopped by an error (20 atoms, 154 k-points, spin-polarised): 3.0 min on 16 vCPUs (Intel Xeon)."]}}